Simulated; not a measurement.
{"formula": "TlSmW2O8", "space_group": "C2/c", "property": "elastic stiffness", "method": {"name": "r²SCAN, from the stresses under strains of about 1% with the atoms relaxed, at 0 K", "program": "our DFT code", "known_error": "In our tests of r²SCAN on semiconductors and insulators without moments, the bulk modulus was typically 6% from the measured one (167 crystals), and the shear modulus 4%, mostly too high (57)."}, "notes": ["The constants are the independent ones, in Voigt's notation, with x along a and y in the plane of a and b.", "The first three moduli are a polycrystal's, as Hill's means of Reuss's and Voigt's bounds, and they give the sound speeds and the Debye temperature. The hydrostatic bulk modulus is a single crystal's, in the limit of zero pressure. The minimum conductivity is Cahill's estimate of what vibrations alone would carry in the same solid fully disordered, at high temperature, and isn't the crystal's.", "An elastically stable crystal can still have unstable vibrations.", "With 4f held in the core, any softening from those electrons' order or their response to a strain is left out. In our tests on 19 such crystals of trivalent lanthanides, eight of them elements, the bulk modulus was typically 4% from the measured one.", "The values leave out spin–orbit coupling.", "The remaining notes are on the crystal's structure and ground state.", "Sm is calculated as trivalent, with its 4f electrons held in the core, so their moment and levels are left out. Its PAW file is pslibrary's, regenerated with an added f projector that was set by agreement with VASP.", "Sm's empty 4f level may really lie below the conduction band, and narrow the gap.", "The gap in r²SCAN is usually too narrow, unless a real 4f level lies inside it.", "The ground state's values with spin–orbit coupling are our DFT code's without it, plus the changes that VASP finds in r²SCAN, since our DFT code can't add it with our PAW files that hold 4f electrons in the core."], "values": {"bulk_modulus_GPa": 103, "shear_modulus_GPa": 45.5, "young_modulus_GPa": 119, "poisson_ratio": 0.31, "elastically_stable": true, "elastic_constants_GPa": {"C11": 136, "C12": 72.3, "C13": 70.9, "C22": 177, "C23": 92.5, "C33": 166, "C44": 55.5, "C55": 51.8, "C66": 47.7, "C15": -1.3, "C25": 13.4, "C35": 20.1, "C46": -13.7}, "density_g_per_cm3": 8.57, "hydrostatic_bulk_modulus_GPa": 101, "bulk_modulus_bounds_GPa": [101, 106], "shear_modulus_bounds_GPa": [43.8, 47.2], "universal_anisotropy_index": 0.43, "bulk_over_shear_modulus": 2.27, "young_moduli_along_x_y_z_GPa": [94.5, 115, 103], "linear_compressibilities_along_x_y_z_per_TPa": [4.56, 2.37, 2.96], "longitudinal_sound_speed_km_per_s": 4.37, "transverse_sound_speed_km_per_s": 2.3, "mean_sound_speed_km_per_s": 2.58, "debye_temperature_K": 320, "minimum_lattice_thermal_conductivity_W_per_m_K": 0.87}, "structure": {"cell": {"a": 10.77, "b": 10.604, "c": 7.599, "beta": 130.62}, "sites": [["Tl", "4e", 0, 0.2055, 0.25], ["Sm", "4e", 0, 0.7728, 0.25], ["W", "8f", 0.1944, 0.4991, 0.7334], ["O", "8f", 0.0252, 0.3941, 0.9744], ["O", "8f", 0.1299, 0.0775, 0.6901], ["O", "8f", 0.1885, 0.4285, 0.4402], ["O", "8f", 0.2313, 0.1567, 0.1324]], "relaxed_in": "r²SCAN", "starting_structure": "a measured one from the Crystallography Open Database"}, "ground_state": {"method": "r²SCAN", "program": "our DFT code", "energy_above_hull_meV_per_atom": 0, "magnetic_order_without_4f_moments": "none"}, "run_times": {"this_property": ["Our DFT code, r²SCAN relaxation in a fixed cell for the elastic constants, 9 runs (24 atoms, 60 k-points): from 15 s to 37 s (both of those: 6 steps) on 16 vCPUs (AMD EPYC), summing to 4.0 min."]}}